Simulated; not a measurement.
{"formula": "HfZr3C2Se2", "space_group": "P3m1", "property": "plasma frequency and Fermi velocity", "method": {"name": "r²SCAN", "program": "The DFT code and BoltzTraP2 26.3.1", "known_error": "In our tests on 28 metals, its plasma frequencies missed the measured ones by 13% in the median and were mostly too high, most of all in the magnets Fe and FeSn, at 1.7 and 2.6 times the measured."}, "notes": ["BoltzTraP2 interpolated the bands from 1293 irreducible k-points. The sums over the Fermi surface are at 300 K, without spin–orbit coupling. The plasma frequency is Drude's, unscreened. All electrons are taken to have one mean free path λ, which isn't calculated. Correlations that make electrons heavier are left out."], "values": {"plasma_frequency_eV": 2.95, "rms_fermi_velocity_1e5_m_per_s": 5.66, "resistivity_times_mean_free_path_1e-16_ohm_m2": 34.6, "lowest_plasma_frequency_eV": 2.31, "highest_plasma_frequency_eV": 3.23, "resistivity_times_mean_free_path_along_best_axis_1e-16_ohm_m2": 28.8, "resistivity_times_mean_free_path_along_worst_axis_1e-16_ohm_m2": 57.7}, "structure": {"cell": {"a": 3.47, "c": 12.533}, "sites": [["Hf", "1a", 0, 0, 0], ["Zr", "1a", 0, 0, 0.3086], ["Zr", "1b", "1/3", "2/3", 0.5003], ["Zr", "1b", "1/3", "2/3", 0.8104], ["C", "1c", "2/3", "1/3", 0.4041], ["C", "1c", "2/3", "1/3", 0.9094], ["Se", "1a", 0, 0, 0.6557], ["Se", "1b", "1/3", "2/3", 0.1521]], "relaxed_in": "r²SCAN", "starting_structure": "a calculated one from the Open Quantum Materials Database"}, "ground_state": {"method": "r²SCAN", "program": "dft", "energy_above_hull_meV_per_atom": 0, "magnetic_order": "none"}, "notes_on_the_results": {"notes": ["The plasma frequency is 3.23 eV in the ab plane and 2.31 along c, with a root mean square of 2.95. On their own k-mesh, these sums have 0.17 states per eV and atom at the Fermi level.", "The resistivity times λ is 28.8 × 10⁻¹⁶ Ω m² in the ab plane and 57.7 along c, with a harmonic mean of 34.6."]}, "run_times": {"this_property": ["r²SCAN single point with band energies (8 atoms, 450 k-points, bands at 77 k-points): 28 s on 4 vCPUs (AMD EPYC).", "r²SCAN single point with band energies, 6 runs (8 atoms, 450 k-points): from 9 s (bands at 182 k-points) to 44 s (bands at 1,293 k-points) on 16 vCPUs, summing to 2.3 min.", "BoltzTraP2, band interpolation and Boltzmann transport, 4 runs (8 atoms, 5 bands): from 5 s (182 irreducible k-points) to 13 s (1,293 irreducible k-points) on 4 vCPUs (Intel Xeon), summing to 30 s.", "Together these used 41 vCPU-minutes."]}}